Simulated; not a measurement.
{"formula": "ZrPdIn2", "space_group": "Cmcm", "property": "Bader charges", "method": {"name": "r²SCAN, with Bader's analysis of the density", "program": "our DFT code", "known_error": "In our tests on over 100 crystals, our DFT code's and VASP's mean charges of an element differed by 0.01 e in the median, and by about 0.3 e at most, in perchlorates, where our DFT code's match a calculation with all the electrons."}, "notes": ["A Bader charge is not an oxidation state: in a salt it's usually smaller, and in an alloy it also counts how the atoms share the space.", "Our own script averages the atoms' charges, and gives any maximum of the density on a bond between two like atoms of a non-metal or metalloid to those atoms.", "Electrons between the atoms, as in an electride, count as an atom's unless the density has a maximum there."], "values": {"mean_charges_e": {"Zr": 1.42, "Pd": -1.18, "In": -0.12}, "mean_basin_volumes_Å3": {"Zr": 17.4, "Pd": 21.5, "In": 21.2}}, "structure": {"cell": {"a": 4.424, "b": 10.48, "c": 7}, "sites": [["Zr", "4c", 0, 0.0731, 0.25], ["Pd", "4c", 0, 0.7985, 0.25], ["In", "8f", 0, 0.3675, 0.0422]], "relaxed_in": "r²SCAN", "starting_structure": "a calculated one from the Alexandria database"}, "ground_state": {"method": "r²SCAN", "program": "our DFT code", "energy_above_hull_meV_per_atom": 81, "magnetic_order": "none"}, "run_times": {"this_property": ["Our DFT code, r²SCAN single point with Bader charges (8 atoms, 576 k-points): 47 s on 4 vCPUs (Intel Xeon)."]}}